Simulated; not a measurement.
{"formula": "Zn5GaAl6", "space_group": "C2/m", "property": "Bader charges", "method": {"name": "r²SCAN, with Bader's analysis of the density", "program": "our DFT code", "known_error": "In our tests on over 100 crystals, our DFT code's and VASP's mean charges of an element differed by 0.01 e in the median, and by about 0.3 e at most, in perchlorates, where our DFT code's match a calculation with all the electrons."}, "notes": ["Sites are numbered by element in the order of the structure's list, and are given only where an element's atoms differ by 0.05 e or more.", "A Bader charge is not an oxidation state: in a salt it's usually smaller, and in an alloy it also counts how the atoms share the space.", "Our own script averages the atoms' charges, and gives any maximum of the density on a bond between two like atoms of a non-metal or metalloid to those atoms.", "Electrons between the atoms, as in an electride, count as an atom's unless the density has a maximum there."], "structure": {"cell": {"a": 4.9, "b": 8.483, "c": 9.062, "beta": 100.24}, "sites": [["Zn", "2a", 0, 0, 0], ["Zn", "4g", 0, 0.3341, 0], ["Zn", "4h", 0, 0.1665, 0.5], ["Ga", "2d", 0, 0.5, 0.5], ["Al", "4i", 0.248, 0, 0.7519], ["Al", "8j", 0.2484, 0.1678, 0.2482]], "relaxed_in": "r²SCAN", "starting_structure": "a calculated one from the Alexandria database"}, "values": {"mean_charges_e": {"Zn": -0.39, "Ga": -0.63, "Al": 0.43}, "charges_of_unlike_sites_e": {"Zn1": -0.42, "Zn2": -0.42, "Zn3": -0.36}, "mean_basin_volumes_Å3": {"Zn": 16.5, "Ga": 18.9, "Al": 14.0}}, "ground_state": {"method": "r²SCAN", "program": "our DFT code", "energy_above_hull_meV_per_atom": 43, "magnetic_order": "none"}, "run_times": {"this_property": ["Our DFT code, r²SCAN single point with Bader charges (12 atoms, 512 k-points): 15 s on 16 vCPUs (AMD EPYC)."]}}